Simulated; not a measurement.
{"formula": "FrWF6", "space_group": "C2/c", "property": "relaxed structure and formation energy", "method": {"name": "r²SCAN+U (U = 3 eV on W)", "program": "dft", "known_error": "On oxides and halides with a U in our tests, it missed measured formation enthalpies by 0.03 eV per atom and volumes by 1% on average."}, "notes": ["The values with spin–orbit coupling rest on a further run, with no atom moved and the spins started along c. All the others leave it out.", "The hull is built from a list of measured and predicted phases of these elements, in the same method. Most of those were relaxed by a learned potential and then loosely by DFT, which in a few left the potential's cell as it was.", "The energies of the metals with a U, and of O₂, F₂ and Cl₂, each have a shift that is fitted to measured formation enthalpies.", "In our tests on fluorides of Cr and Co, the method favoured the metal's higher valence by about 0.2 eV per metal atom, which bears on the energy above the hull.", "A label such as F1 counts that element's sites, in the structure's order.", "The formation energy is relative to bcc Fr (a calculated form, as the solid has never been made), W's fitted energy and F₂'s fitted energy.", "Our list of phases has no other structure of this formula, so none was compared.", "Nearly all the compounds of Fr from which the hull is built are copies of like elements' compounds, so a missing competing phase is likelier than usual.", "Francium has no stable isotope, so this crystal is radioactive.", "The formation energy isn't corrected for spin–orbit coupling.", "The gap in r²SCAN+U may be too narrow, but a U on Mo or W can also open a gap in a crystal that is really a metal.", "The magnetic orders were compared without spin–orbit coupling, which is strong on W, and can change which is lowest.", "r²SCAN+U can choose the wrong magnetic order, or give one to a crystal that really has none.", "A U can give moments to a compound with one d electron that really has none, as it does the metal SrVO₃, and VO₂, whose ions really pair."], "caution": "Some of these results are doubtful; see the notes after them.", "values": {"formation_energy_eV_per_atom": -2.936, "energy_above_hull_meV_per_atom": 0, "band_gap_eV": 2.11, "gap_is_direct": false, "least_direct_gap_eV": 2.12, "density_g_per_cm3": 5.4, "volume_Å3_per_atom": 20.02, "magnetic_order": "ferromagnetic", "kind_of_order_is_decided_in_this_method": false, "net_moment_μB_per_formula_unit": 1.0, "band_gap_with_spin_orbit_eV": 2.06, "dimensions_of_bonding": 3, "is_polar": false, "nearest_neighbours_Å": {"W–F": 1.89, "Fr–F": 3.15}, "neighbours": {"Fr": "12 F at 3.15 to 3.46 Å [distorted FrF₁₂ anticuboctahedron]", "W": "6 F (2 at 1.89, 2 at 1.90 and 2 at 1.92 Å) [WF₆ octahedron, angles 86 to 94°]", "F1": "1 W at 1.92 Å and 2 Fr at 3.15 and 3.27 Å", "F2": "1 W at 1.90 Å and 2 Fr at 3.26 and 3.36 Å", "F3": "1 W at 1.89 Å and 2 Fr at 3.23 and 3.46 Å"}, "lowest_mixture_of_other_formulas": [{"formula": "FrWF7", "space_group": "Pa-3", "share_of_atoms": 0.675, "formation_energy_eV_per_atom": -2.941, "structure_is_by_analogy": true}, {"formula": "Fr2WF6", "space_group": "C2/m", "share_of_atoms": 0.225, "formation_energy_eV_per_atom": -2.936, "structure_is_by_analogy": true}, {"formula": "WF3", "space_group": "R-3c", "share_of_atoms": 0.1, "formation_energy_eV_per_atom": -2.493, "structure_is_from": "our own calculations"}], "energy_above_that_mixture_meV_per_atom": -40}, "structure": {"cell": {"a": 11.404, "b": 5.107, "c": 11.136, "beta": 99.04}, "sites": [["Fr", "4e", 0, 0.1225, 0.25], ["W", "4c", 0.25, 0.25, 0], ["F", "8f", 0.1127, 0.3925, 0.9002], ["F", "8f", 0.1487, 0.0281, 0.5324], ["F", "8f", 0.215, 0.408, 0.144]], "relaxed_in": "r²SCAN+U (U = 3 eV on W)", "before_relaxation": {"source": "a guess, made by putting other elements into another crystal's structure, with its cell estimated from like compounds, by learned potentials and a fit to DFT's volumes", "space_group": "C2/c", "cell": {"a": 10.899, "b": 5.359, "c": 10.899, "beta": 101.42}, "sites": [["Fr", "4e", 0, 0.15, 0.25], ["W", "4c", 0.25, 0.25, 0], ["F", "8f", 0.0994, 0.377, 0.8967], ["F", "8f", 0.1553, 0.0282, 0.5418], ["F", "8f", 0.216, 0.424, 0.143]]}}, "notes_on_the_results": {"notes": ["DFT reaches this structure both by itself and after a learned potential has taken the relaxation's first steps. No distortion of lower symmetry was looked for, except any that an order of spins or orbitals brings, so the crystal may be unstable against one.", "The lowest orders that were compared lie within 1 meV per magnetic atom of each other, so in this method the crystal would order only below about 10 K, if at all, unless other pairs of spins couple more strongly.", "The relaxed crystal is itself among the listed phases, one built by analogy with a form of CsWF₆.", "The magnetic order is undecided, since the lowest states are too close to rank with confidence.", "Occupations of the d shells' natural orbitals, out of 1 for each spin, with U = 3 eV on W: W, majority 0.97, 0.32 × 2, 0.25 × 2 and minority 0.31 × 2, 0.23 × 2, 0.19.", "The electrons with a U may settle in several states, and this is the lowest that a search found in this cell.", "The band gap is indirect, from the zone-boundary point k = (1, 0, 0) to a point near k = (0, 0.55, 0). Both edges of the gap belong to the majority spin. The least direct gap within one spin lies at a point near k = (1, 0.38, 0). Here k is in the reciprocal axes of the conventional cell."]}, "run_times": {"relaxation_and_ground_state": ["The learned potential PET-MAD, first guess at the structure, which DFT may not use (16 atoms): 11 s on 4 vCPUs (Intel Xeon).", "r²SCAN+U single point, 11 runs (16 atoms): from 25 s (24 k-points, spin-polarised, light settings) to 8.1 min (36 k-points, spin-polarised) on 4 vCPUs (Intel Xeon), summing to 17 min.", "r²SCAN+U single point, 9 runs (spin-polarised): from 18 s (32 atoms, 12 k-points, light settings) to 1.9 min (16 atoms, 144 k-points) on 16 vCPUs, summing to 7.6 min.", "r²SCAN+U search for the lowest filling of the orbitals, 3 runs (16 atoms, spin-polarised, light settings): from 25 s (9 k-points) to 6.3 min (15 k-points) on 4 vCPUs (Intel Xeon), summing to 12 min.", "r²SCAN+U relaxation, 4 runs (16 atoms, spin-polarised): from 37 s (24 k-points, 2 steps) to 5.6 min (36 k-points, 16 steps) on 16 vCPUs (Intel Xeon), summing to 9.6 min.", "r²SCAN+U single point with band energies, 3 runs (16 atoms, spin-polarised): from 38 s (24 k-points, bands at 16 k-points) to 97 s (144 k-points, bands at 74 k-points) on 16 vCPUs (Intel Xeon), summing to 3.1 min.", "r²SCAN+U+SOC single point with band energies (16 atoms, 24 k-points, bands at 16 k-points): 3.1 min on 16 vCPUs (Intel Xeon).", "Together these used 8.2 vCPU-hours."]}}